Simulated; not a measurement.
{"formula": "BaAgAlF6", "space_group": "P312", "property": "lattice thermal conductivity", "of": {"temperature_K": 300}, "method": {"name": "harmonic phonons by finite displacements in r²SCAN", "program": "Our DFT code for the forces and phonopy 4.13 for the interpolation, with our own scripts for the force constants and sums", "known_error": "In our tests of r²SCAN, 11 of 136 crystals with a measured structure had an imaginary mode, and in 7 crystals whose lowest mode was at 20i to 73i cm⁻¹, VASP's lay within 9 cm⁻¹ of it."}, "notes": ["The remaining notes are on the crystal's structure and ground state.", "r²SCAN puts Cu's and Ag's filled d levels too high, so such a compound's gap is typically 1 to 2 eV too narrow, and can close."], "caution": "Some of these results are doubtful; see the notes after them.", "values": {"conductivity_W_per_m_K": null}, "structure": {"cell": {"a": 5.731, "c": 5.139}, "sites": [["Ag", "1a", 0, 0, 0], ["Ba", "1d", "1/3", "2/3", 0.5], ["Al", "1e", "2/3", "1/3", 0], ["F", "6l", 0.4097, 0.0717, 0.7964]], "relaxed_in": "r²SCAN", "starting_structure": "a calculated one from the Alexandria database"}, "ground_state": {"method": "r²SCAN", "program": "our DFT code", "energy_above_hull_meV_per_atom": 62, "magnetic_order": "none"}, "notes_on_the_results": {"notes": ["No conductivity was calculated, since the Boltzmann equation needs every phonon to be real.", "There are imaginary modes at 3 of the 4 wavevectors that were calculated. The lowest calculated mode is 53i cm⁻¹ at Γ. It has 67% of its kinetic energy on F and 24% on Ag. F moves furthest. So the crystal would distort at 0 K, unless zero-point motion prevents it. Heat can make such a structure stable, which harmonic phonons can't show."]}, "run_times": {"this_property": ["Our DFT code, r²SCAN single point, 47 runs: from 11 s (9 atoms, 96 k-points) to 27 s (18 atoms, 48 k-points) on 4 vCPUs (AMD EPYC), summing to 16 min.", "Our DFT code, r²SCAN DFPT permittivity and Born charges with their ground state (9 atoms, 80 k-points, further k-points of its own for the field's response): 23 s on 4 vCPUs (AMD EPYC).", "phonopy, phonon spectrum and thermal properties from given force constants (9 atoms): 2 s on 4 vCPUs (Intel Xeon).", "phonopy, phonon density of states from given force constants (9 atoms): 2 s on 4 vCPUs (Intel Xeon).", "Together these used 66 vCPU-minutes."]}}